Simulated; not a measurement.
{"formula": "La2IrPdAs2O2", "space_group": "P-4m2", "property": "orbital make-up of the electronic states", "method": {"name": "r²SCAN, with Löwdin's projections of the states", "program": "our DFT code", "known_error": "In our tests on 61 crystals, our DFT code and VASP agreed within 0.05 eV on a centre and 1 point on a share nine times in ten, but another choice of orbitals often changes a share by 10 to 60% of itself, and typically moves a centre by 0.1 eV, or by 0.3 for an early metal's d and 0.7 for a metal's p."}, "notes": ["Our DFT code projects the states on free atoms' orbitals, made orthogonal by Löwdin's method, and our own script averages over energy, so counts and shares are approximate.", "A shell's centre is the mean energy of the middle 80% of its filled states, over all its element's atoms, and its marks are the means around their 10% and 90% points. Its count includes its share of the bonds, so a formally empty shell has one too.", "What a shell has below the lowest energy that is counted, as in the 2s bands of N, O and F, is left out, so its count can be short.", "Energies are from the Fermi level, and states are counted down to −12 eV, or −17 for As 4s. A shell may have gaps between its marks, so its centre is a mean and needn't be a level. Weight in a distant band can pull a mark far out, and the centre too.", "Densities of states are of both spins, and are converged to about 5%, except beside narrow peaks and in dips. Those at the Fermi level are averaged over about 0.1 eV, so beside a steep edge they take in its tail.", "The rest of the states lies in shells that aren't named, such as most elements' outer s, or in no orbital, as between the atoms. Most metals' empty p shells aren't projected on, so their neighbours' counts and shares take in part of that weight.", "The d shell of La is wide enough to take in part of the neighbours' states, so its weight in the filled states and at the Fermi level can be too high.", "The f shell of La is empty in the free atom, so its count is mixed in from other states, and its weight in the filled states and at the Fermi level depends much on the projection.", "These states are calculated without spin–orbit coupling, which would split Ir 5d."], "structure": {"cell": {"a": 4.193, "c": 8.443}, "sites": [["La", "2g", 0, 0.5, 0.3618], ["Ir", "1a", 0, 0, 0], ["Pd", "1b", 0.5, 0.5, 0], ["As", "2g", 0, 0.5, 0.8451], ["O", "1c", 0.5, 0.5, 0.5], ["O", "1d", 0, 0, 0.5]], "relaxed_in": "r²SCAN", "starting_structure": "a calculated one from the Open Quantum Materials Database"}, "values": {"filled_shells": {"La 5d": {"electrons_per_atom": 1.3, "centre_eV": -4.4, "lower_mark_eV": -5.6, "upper_mark_eV": -1.5}, "La 4f": {"electrons_per_atom": 0.2, "centre_eV": -3.56, "lower_mark_eV": -4.9, "upper_mark_eV": -0.8}, "Ir 5d": {"electrons_per_atom": 7.9, "centre_eV": -3.31, "lower_mark_eV": -5.6, "upper_mark_eV": -1.0}, "Pd 4d": {"electrons_per_atom": 9.0, "centre_eV": -4.0, "lower_mark_eV": -5.8, "upper_mark_eV": -2.0}, "As 4s": {"electrons_per_atom": 1.6, "centre_eV": -12.1, "lower_mark_eV": -12.9, "upper_mark_eV": -6.8}, "As 4p": {"electrons_per_atom": 3.5, "centre_eV": -4.34, "lower_mark_eV": -6.3, "upper_mark_eV": -1.1}, "O 2p": {"electrons_per_atom": 4.7, "centre_eV": -4.32, "lower_mark_eV": -5.1, "upper_mark_eV": -3.5}}, "states_at_the_fermi_level_per_eV_per_atom": 0.44, "mean_states_per_eV_per_atom_in_ranges_from_the_fermi_level": {"−1.5 to 0 eV": 0.24, "−0.3 to 0 eV": 0.44, "0 to 0.3 eV": 0.46, "0 to 1.5 eV": 0.39}, "shares_at_the_fermi_level_percent": {"Ir 5d": 33, "As 4p": 30, "Pd 4d": 15, "La 5d": 10, "La 4f": 3, "O 2p": 2, "As 4s": 1, "the rest": 7}, "states_at_the_fermi_level_per_eV_per_atom_of_its_element": {"La 5d": 0.18, "La 4f": 0.056, "Ir 5d": 1.15, "Pd 4d": 0.52, "As 4s": 0.01, "As 4p": 0.53, "O 2p": 0.033}}, "ground_state": {"method": "r²SCAN", "program": "our DFT code", "energy_above_hull_meV_per_atom": 29, "magnetic_order": "none"}, "notes_on_the_results": {"notes": ["Within 1.5 eV of the Fermi level the density of states, per eV and atom and averaged over about 0.1 eV, is highest (0.65) at +0.65 eV. It stays above half of that from −0.47 to +1.03 eV. Within 1.5 eV of the Fermi level it is lowest (0.086) at −1.30 eV."]}, "run_times": {"this_property": ["Our DFT code, r²SCAN single point with density of states (8 atoms, 405 k-points, 2,048-point k-mesh for the density of states): 25 s on 16 vCPUs (AMD EPYC)."]}}